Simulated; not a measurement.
{"formula": "URu2Si2", "space_group": "I4/mmm", "property": "relaxed structure and ground state", "method": {"name": "RPBE", "program": "dft", "in_general": "The crystal is relaxed with density functional theory in a plane-wave PAW code, using RPBE, a GGA functional, with spin. DFT starts from a learned potential's guess (PET-MAD or PET-OMat) where that lies near the starting structure, and from the starting structure too where the guess goes far. A few collinear magnetic orders are tried wherever a moment survives, and the relaxation keeps the starting symmetry unless such an order lowers it. All this is at 0 K, for perfectly ordered crystals, without zero-point energy, spin–orbit coupling, a Hubbard U or long-range dispersion forces.", "caveats": ["The moments on uranium are the spins alone, without the orbital moment, which opposes the spin and is usually as large or larger. The real moments on uranium, and their order, may be quite different, and in many such metals they vanish.", "Spin–orbit coupling, which is left out, splits the 5f bands of uranium, and DFT can miss strong correlation in them, so the real states at the Fermi level may be quite different."]}, "notes": ["The moments on uranium are the spins alone, without the orbital moment, which opposes the spin and is usually as large or larger. The real moments on uranium, and their order, may be quite different, and in many such metals they vanish.", "Uranium has no stable isotope, so this crystal is radioactive."], "structure": {"cell": {"a": 4.176, "c": 9.626}, "sites": [["U", "2a", 0, 0, 0], ["Ru", "4d", 0, 0.5, 0.25], ["Si", "4e", 0, 0, 0.3729]], "relaxed_in": "RPBE", "starting_structure": "a measured one from the Crystallography Open Database", "before_relaxation": {"space_group": "I4/mmm", "cell": {"a": 4.13, "c": 9.6}, "sites": [["U", "2a", 0, 0, 0], ["Ru", "4d", 0, 0.5, 0.25], ["Si", "4e", 0, 0, 0.371]]}}, "values": {"volume_Å3_per_atom": 16.79, "density_g_per_cm3": 9.82, "formation_energy_eV_per_atom": -0.683, "band_gap_eV": 0.0, "magnetic_order": "antiferromagnetic", "net_spin_moment_μB_per_formula_unit": 0.0, "largest_atomic_spin_moment_μB": 1.91}, "measured": ["Measured at an unlisted temperature: a = 4.130 Å and c = 9.600 Å (Burlet et al., Journal of Magnetism and Magnetic Materials 108, 202, 1992; COD 1539916). The relaxed volume is 2.5% larger. In the measured cell, the relaxed fractional coordinates put every atom within 0.02 Å of its measured place."], "notes_on_the_results": {"notes": ["Relaxed URu₂Si₂: space group I4/mmm, 5 atoms in the primitive cell, 16.79 Å³ per atom, 9.82 g/cm³", "Neighbours: U has 8 Ru at 3.19 Å and 8 Si at 3.20 Å [2 more Si at 3.59 Å]. Ru has 4 Si at 2.40 Å, 4 Ru at 2.95 Å and 4 U at 3.19 Å. Si has 4 Ru at 2.40 Å, 1 Si at 2.45 Å and 4 U at 3.20 Å [1 more U at 3.59 Å].", "Formation energy: −0.683 eV per atom, from α-U (space group Cmcm), hcp Ru (space group P6_3/mmc) and Si (space group Fd-3m).", "Magnetism: antiferromagnetic, with no net moment. Spins are opposed in all of the U–U pairs at 4.18 Å and in half at 5.65 Å. The spins form alternating (110) layers, 3.0 Å apart. The moments within atomic spheres, whose radii are about 0.4 of each atom's shortest bond and so grow with it, are U ±1.91 μB.", "This is the lowest state found from five collinear starts. On the structure relaxed from parallel spins, rougher runs with fewer k-points give the states these energies in meV per U, by the share of U–U pairs that are opposed: this order (all at 4.18 Å and half at 5.65 Å), −10.8; parallel, 0; half at 4.18 Å and half at 5.65 Å, +4.9; none at 4.18 Å and all at 5.65 Å, +97. With each relaxed and with the full k-points, this state lies 12.2 meV per U below parallel spins. The list leaves out the state without moments, which lies at +195.", "Band gap (RPBE): none, so it is a metal. The density of states at the Fermi level, averaged over about 0.1 eV, is 0.92 per eV per atom. Spin–orbit coupling, which is left out, splits the 5f bands of uranium, and DFT can miss strong correlation in them, so the real states at the Fermi level may be quite different."]}, "run_times": {"this_calculation": ["RPBE single point, 12 runs: from 3 s (5 atoms, 400 k-points, light settings) to 42 s (10 atoms, 256 k-points, spin-polarised, light settings) on 4 vCPUs, summing to 4.1 min.", "RPBE single point (10 atoms, 576 k-points, spin-polarised): 19 s on 16 vCPUs (AMD EPYC).", "RPBE relaxation (5 atoms, 512 k-points, spin-polarised, 8 steps): 69 s on 4 vCPUs (Intel Xeon).", "RPBE relaxation (10 atoms, 240 k-points, spin-polarised, 5 steps): 20 s on 16 vCPUs (AMD EPYC).", "RPBE single point with band energies (10 atoms, 576 k-points, bands at 240 k-points, spin-polarised): 33 s on 16 vCPUs (AMD EPYC).", "Together these used 40 vCPU-minutes."]}}